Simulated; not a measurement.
{"formula": "YFePoO6", "space_group": "P-31c", "property": "effective masses", "method": {"name": "r²SCAN+U without spin–orbit coupling or phonons, as the bare bands' conductivity masses, averaged over each edge's carriers at 300 K", "program": "The DFT code and BoltzTraP2 26.3.1"}, "notes": ["A carrier's mass is the harmonic mean over directions.", "The distance to the next band is the least at one k-point, among the states within 0.1 eV of the edge.", "The masses are averaged over magnetic domains.", "Spin–orbit coupling on its heavy atoms can change the masses markedly.", "The moments are held in their order, which a real crystal may have lost at 300 K. Another order, even of nearly the same energy, can halve or double a heavy mass.", "These masses can depend strongly on the U, and with the same U two codes differed by a quarter in one of our tests. Real carriers in such a crystal may hop as small polarons, which are left out.", "The remaining notes are on the crystal's structure and ground state.", "Nearly all the compounds of Po from which the hull is built are copies of like elements' compounds, so a missing competing phase is likelier than usual.", "In our tests on oxides, the gap in r²SCAN with a U missed measured ones by 0.5 eV on average, and was about as often too wide as too narrow.", "r²SCAN+U can choose the wrong magnetic order, or give one to a crystal that really has none."], "caution": "Some of these results are doubtful; see the notes after them.", "structure": {"cell": {"a": 5.285, "c": 9.776}, "sites": [["Y", "2b", 0, 0, 0], ["Fe", "2c", "1/3", "2/3", 0.25], ["Po", "2d", "2/3", "1/3", 0.25], ["O", "12i", -0.0018, 0.3551, 0.6363]], "relaxed_in": "r²SCAN+U (U = 2.5 eV on Fe)", "starting_structure": "a guess, made by putting other elements into another crystal's structure, with its cell estimated from like compounds, by learned potentials and a fit to DFT's volumes"}, "values": {"electron_mass_mₑ": 1.1, "electron_masses_by_direction_mₑ": {"in the ab plane": 0.95, "along c": 1.7}, "electron_density_of_states_mass_mₑ": 1.0, "effective_density_of_conduction_states_at_300_K_per_cm3": 2.6e+19, "distance_to_the_next_conduction_band_of_its_spin_eV": 0.03, "hole_mass_mₑ": 8.5, "hole_masses_by_direction_mₑ": {"in the ab plane": 7.4, "along c": 12}, "hole_density_of_states_mass_mₑ": 10, "effective_density_of_valence_states_at_300_K_per_cm3": 7.9e+20, "distance_to_the_next_valence_band_of_its_spin_eV": 0.0}, "ground_state": {"method": "r²SCAN+U", "program": "dft", "energy_above_hull_meV_per_atom": 56, "magnetic_order": "antiferromagnetic"}, "notes_on_the_results": {"notes": ["The magnetic cell is twice as large as the crystal's primitive cell. That folds the bands, so the next band can be the same one, brought from another wavevector."], "on_the_method": {"known_error": "We have no test on magnets or on bands as narrow as its holes', whose masses depend strongly on the functional and the U, and whose real carriers often hop as small polarons."}}, "run_times": {"this_property": ["r²SCAN+U single point with band energies, 6 runs (36 atoms, 96 k-points, spin-polarised): from 52 s (bands at 1 k-point) to 8.7 min (bands at 320 k-points) on 16 vCPUs (Intel Xeon), summing to 31 min.", "BoltzTraP2, band interpolation and Boltzmann transport (36 atoms, 18 bands, 491 irreducible k-points): 6 s on 4 vCPUs (Intel Xeon).", "Together these used 8.3 vCPU-hours."]}}